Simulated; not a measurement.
{"formula": "Mn2Co2NiIrGa2", "space_group": "P-4m2", "property": "magnetic ground state among collinear orders", "method": {"name": "r²SCAN", "program": "dft", "known_error": "On metals of V to Ni other than oxides and halides in our tests, it told rightly whether a magnet has a net moment or is an antiferromagnet in 82 of 96, made strong magnets' net moments 14% too large on average, and gave moments to 13 of 22 that have no magnetic order. Its competing phases and elements may have used any of our builds. Put on one zero, their energies agreed within 0.13 meV per atom in nine of ten, but about one magnetic run in fifty ended in another state."}, "notes": ["The moments are spins alone, and a site's is that within a sphere whose radius is about 0.4 of its atom's shortest bond.", "A label such as Co1 counts that element's sites, in the structure's order.", "The values with spin–orbit coupling rest on a further run, with no atom moved and the spins started along c. All the others leave it out.", "The polarisation is averaged over about 0.1 eV.", "Moments that are too large can reverse the polarisation's sign, as they do in iron.", "r²SCAN puts the magnetic metals Cr, Fe and Co too low in energy beside many of their compounds, so one that has been made can seem unstable, most of all where that element is among its competing phases.", "In our tests r²SCAN made most magnetic metals' net moments too large, a few by over half. A weak moment can be several times too large, and even a large one may not be real."], "caution": "Some of these results are doubtful; see the notes after them.", "values": {"magnetic_order": "ferromagnetic", "kind_of_order_is_decided_in_this_method": true, "net_moment_μB_per_formula_unit": 9.35, "magnetisation_T": 1.1, "site_moments_μB": {"Mn": 3.35, "Co1": 1.25, "Co2": 1.29, "Ni": 0.54, "Ir": 0.05, "Ga": -0.06}, "spin_polarisation_at_fermi_level_percent": 42, "with_spin_orbit": {"sizes_of_spin_moments_μB": {"Mn": 3.35, "Co": 1.28, "Ni": 0.54}, "net_spin_moment_μB_per_formula_unit": 9.36}, "without_it_on_the_same_k_points": {"sizes_of_spin_moments_μB": {"Mn": 3.35, "Co": 1.27, "Ni": 0.54}, "net_spin_moment_μB_per_formula_unit": 9.35}, "list_of_orders": [{"order": "parallel spins", "energy_meV_per_magnetic_atom": 0}, {"order": "spins opposed in none of the Co1–Mn pairs at 2.50 Å, half of the Co2–Mn pairs at 2.55 Å and none of the Mn–Mn pairs at 4.06 Å", "energy_meV_per_magnetic_atom": 54}, {"order": "spins opposed in half of the Co1–Mn pairs at 2.50 Å, none of the Co2–Mn pairs at 2.55 Å and all of the Mn–Mn pairs at 4.06 Å", "energy_meV_per_magnetic_atom": 95}]}, "structure": {"cell": {"a": 4.122, "c": 5.816}, "sites": [["Mn", "2g", 0, 0.5, 0.2428], ["Co", "1a", 0, 0, 0], ["Co", "1c", 0.5, 0.5, 0.5], ["Ni", "1b", 0.5, 0.5, 0], ["Ir", "1d", 0, 0, 0.5], ["Ga", "2g", 0, 0.5, 0.7592]], "relaxed_in": "r²SCAN", "starting_structure": "a calculated one from the Open Quantum Materials Database"}, "ground_state": {"method": "r²SCAN", "program": "dft", "energy_above_hull_meV_per_atom": 9}, "notes_on_the_results": {"notes": ["By their coarse meshes of k-points, the list's energies can be several meV off.", "This is the lowest state found from 12 collinear starts. The list's distances and energies, per Mn or Co or Ni atom, are from rougher runs with fewer k-points, on the structure relaxed from parallel spins. With the two compared states relaxed and with the full k-points, the best other state of short period (spins opposed in half of the Co1–Mn pairs at 2.50 Å, half of Co2–Mn at 2.55 Å and all of Mn–Mn at 4.06 Å) lies 110 meV per Mn or Co or Ni atom higher. An order that turns over less often, as with two layers up and two down, or unevenly, as with one spin in four, lies closer to parallel spins, at +50 meV per Mn or Co or Ni atom with the full k-points, but isn't counted as the best other state. At least one more order whose period is longer than the shortest in its direction lies closer too, and isn't counted either. The list leaves out further states, from +116 up."]}}